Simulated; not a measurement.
{"formula": "Na2Ti3O7", "space_group": "P2_1/m", "property": "a first look at the phonon spectrum and its stability", "method": {"name": "harmonic phonons in a learned potential, starting from the crystal as relaxed in r²SCAN", "program": "the learned potential PET-OMAD", "settings": {"potential": "PET-OMAD"}, "run_in": "PET-OMAD", "by_quantity": ["standard entropy: PET-OMAD, harmonic, on a structure that the potential relaxed and DFT didn't, at 298 K", "heat capacity: PET-OMAD, harmonic, at constant volume, on a structure that the potential relaxed and DFT didn't, at 298 K", "highest phonon at Γ without LO–TO splitting: PET-OMAD, harmonic, on a structure that the potential relaxed and DFT didn't"], "in_general": "The potential, and not DFT, relaxes the crystal. Force constants come from moving each atom in a supercell. A potential has no electric fields or spins, so the LO–TO splitting is missing. In PET-MAD, 14 of 217 non-magnetic crystals known at room temperature have imaginary modes, and nine in ten of the stable ones' entropies lie within 8% of measured ones (CRC Handbook; Robie and Hemingway, 1995). The potential gives the forces, and no DFT is run. Our own scripts relax the crystal, and find the force constants and frequencies at the calculated wavevectors. phonopy interpolates, and the scripts sum over its modes."}, "notes": ["Dispersion: every mode's frequency in cm⁻¹ along three lines from Γ, in the reciprocal axes of the conventional cell, up to the wave that doubles the primitive cell. A point with * is interpolated. On a superlattice under 10 Å across, a low mode with * can be off by half or more, as one was in HfVGe."], "caution": "Some of these results are doubtful; see the notes after them.", "structure": {"cell": {"a": 8.551, "b": 3.784, "c": 9.137, "beta": 101.72}, "sites": [["Na", "2e", -0.0015, 0.25, 0.1585], ["Na", "2e", 0.1811, 0.25, 0.5854], ["Ti", "2e", 0.5313, 0.25, 0.2802], ["Ti", "2e", 0.6473, 0.25, 0.985], ["Ti", "2e", 0.7496, 0.25, 0.6763], ["O", "2e", 0.3034, 0.25, 0.3171], ["O", "2e", 0.415, 0.25, 0.0436], ["O", "2e", 0.5153, 0.25, 0.7535], ["O", "2e", 0.6497, 0.25, 0.4626], ["O", "2e", 0.7189, 0.25, 0.1876], ["O", "2e", 0.8255, 0.25, 0.9087], ["O", "2e", 0.9445, 0.25, 0.6532]], "relaxed_in": "r²SCAN", "starting_structure": "a measured one from the Crystallography Open Database"}, "values": {"has_no_imaginary_phonon_by_a_learned_potential": true, "lowest_optical_phonon_at_Γ_(negative_if_imaginary)_by_a_learned_potential_in_cm⁻¹": 72, "highest_phonon_at_Γ_without_the_LO_shift_by_a_learned_potential_in_cm⁻¹": 886, "lowest_phonon_among_the_waves_that_double_the_cell_(negative_if_imaginary)_by_a_learned_potential_in_cm⁻¹": 43, "most_imaginary_phonon_(negative_or_0_if_there_is_none)_by_a_learned_potential_in_cm⁻¹": 0, "top_of_the_phonon_spectrum_by_a_learned_potential_in_cm⁻¹": 928, "mean_phonon_frequency_by_a_learned_potential_in_cm⁻¹": 345, "ratio_of_the_lowest_phonon_gap's_upper_edge_to_its_lower_(1_if_there_is_no_gap)_by_a_learned_potential": 1.01, "zero-point_energy_by_a_learned_potential_in_meV_per_atom": 64.2, "vibrational_entropy_at_298_K_by_a_learned_potential_in_J/(K·mol_of_atoms)": 20.4, "harmonic_heat_capacity_at_298_K_by_a_learned_potential_in_J/(K·mol_of_atoms)": 19.4}, "notes_on_the_results": {"notes": ["Harmonic phonons in the learned potential PET-OMAD, which learned PBEsol, from moving each atom in a supercell at least 7 Å across. The potential itself relaxed the crystal, to 12.03 Å³ per atom, and every value here is for that structure, which DFT didn't relax. The potential has no electric fields, so a polar insulator's LO–TO splitting is missing, and the top of its spectrum may be too low.", "Stability: no mode is imaginary at the wavevectors that were calculated. Between them the interpolation dips to 44i cm⁻¹ in a few modes, which is probably its own error.", "At Γ the optical modes are at 72, 77, 97, 109, 112, 113, 117, 117, 138, 147, 148, 152, 152, 166, 166, 187, 188, 189, 195, 209, 211, 213, 222, 226, 227, 241, 243, 245, 247, 265, 272, 272, 273, 277, 277, 284, 288, 300, 304, 304, 318, 334, 340, 363, 368, 377, 397, 427, 428, 443, 460, 460, 461, 476, 498, 534, 540, 553, 562, 597, 621, 647, 663, 694, 720, 795, 813, 862 and 886 cm⁻¹. The whole spectrum's top is 928 cm⁻¹.", "On the zone's boundary, where a wave doubles the cell, the lowest mode at each point is 43 cm⁻¹ at q = (1/2, 0, 0), 55 cm⁻¹ at q = (1/2, 0, 1/2), 60 cm⁻¹ at q = (0, 0, 1/2), 62 cm⁻¹ at q = (1/2, 1/2, 1/2), 63 cm⁻¹ at q = (0, 1/2, 0), 63 cm⁻¹ at q = (0, 1/2, 1/2) and 63 cm⁻¹ at q = (1/2, 1/2, 0). The softest has 55% of its kinetic energy on Ti and 37% on O, and moves the atoms mostly along b. Here q is in the reciprocal axes of the conventional cell.", "Branches, with each element's share of their kinetic energy: 68 from 0 to 779 cm⁻¹ (57% O, 25% Ti, 18% Na); 4 from 789 to 928 cm⁻¹ (82% O, 17% Ti). The gap between them is 10 cm⁻¹ wide, and the frequency of its upper edge is 1.01 times that of its lower edge.", "The mean frequency is 345 cm⁻¹. By element it is 154 for Na, 319 for Ti and 411 for O. At 298 K the root-mean-square displacement along one axis, averaged over all directions, is 0.169 Å for Na, 0.097 Å for Ti and 0.111 Å for O. No displacement here counts as a value, and each may be far off, since they rest on the longest waves, which the interpolation makes too soft.", "The zero-point energy is 64.2 meV per atom, and the vibrational free energy, with it, is 35 meV per atom at 298 K, −54 at 600 K and −229 at 1000 K. At 298 K the entropy is 20.4 and the heat capacity at constant volume 19.4 J/(K·mol of atoms), which is 78% of 3R. These leave out anharmonicity, thermal expansion and any part of the electrons or spins.", "Along (ζ, 0, 0), ζ = 0: 0 (×3), 72, 77, 97, 109, 112, 113, 117, 117, 138, 147, 148, 152, 152, 166, 166, 187, 188, 189, 195, 209, 211, 213, 222, 226, 227, 241, 243, 245, 247, 265, 272, 272, 273, 277, 277, 284, 288, 300, 304, 304, 318, 334, 340, 363, 368, 377, 397, 427, 428, 443, 460, 460, 461, 476, 498, 534, 540, 553, 562, 597, 621, 647, 663, 694, 720, 795, 813, 862, 886; ζ = 1/4*: 29, 31, 57, 61, 84, 95, 107, 109, 113, 117, 120, 132, 143, 146, 152, 155, 164, 166, 186, 190, 192, 198, 207, 214, 215, 217, 223, 230, 240, 244, 244, 248, 265, 266, 273, 273, 278, 285, 287, 288, 298, 303, 310, 321, 333, 340, 364, 368, 376, 402, 427, 428, 444, 454, 461, 462, 476, 498, 531, 552, 553, 579, 597, 621, 651, 660, 706, 720, 813, 822, 867, 894; ζ = 1/2: 43, 49, 53, 83, 90, 95, 106, 109, 114, 121, 122, 123, 143, 144, 150, 153, 158, 166, 186, 190, 191, 202, 206, 216 (×2), 217, 229, 233, 238, 240, 245, 248, 261, 266, 272, 276, 279, 286, 287, 295, 299, 303, 311, 323, 332, 341, 364, 368, 376, 407, 428, 428, 443, 451, 461, 461, 476, 498, 529, 553, 566, 588, 597, 621, 651, 663, 714, 718, 818, 862, 864, 896.", "Along (0, ζ, 0), ζ = 0: as above; ζ = 1/4*: 60, 71, 77, 84, 97, 98, 113, 127, 131, 135, 136, 142, 155, 156, 160, 173, 183, 189, 193, 198, 200, 202, 208, 214, 216, 219, 233, 234, 240, 252, 254, 262, 276, 279, 290, 297, 307, 312, 322, 323, 344, 348, 353, 362, 367, 369, 371, 377, 381, 386, 413, 427, 433, 435, 449, 482, 498, 516, 558, 563, 596, 599, 611, 643, 663, 692, 710, 727, 789, 805, 848, 862; ζ = 1/2: 63 (×2), 99 (×2), 116 (×2), 121 (×2), 134 (×2), 151 (×2), 157 (×2), 163 (×2), 184 (×2), 195 (×2), 212 (×2), 214 (×2), 223 (×2), 239 (×2), 247 (×2), 266 (×2), 296 (×2), 306 (×2), 329 (×2), 334 (×2), 358 (×2), 361 (×2), 375 (×2), 385 (×2), 415 (×2), 432 (×2), 447 (×2), 471 (×2), 487 (×2), 604 (×2), 605 (×2), 650 (×2), 726 (×2), 740 (×2), 800 (×2), 846 (×2).", "Along (0, 0, ζ), ζ = 0: as above; ζ = 1/4*: 24, 33, 35, 76, 88, 90, 112, 114, 116, 116, 117, 132, 143, 148, 152, 164, 166, 169, 186, 190, 191, 198, 202, 211, 214, 218, 229, 231, 237, 240, 244, 251, 266, 266, 273, 274, 279, 283, 288, 288, 300, 307, 324, 335, 341, 352, 354, 376, 388, 412, 427 (×2), 451, 459, 463, 470, 483, 497, 533, 543, 552, 558, 598, 620, 658, 682, 698, 745, 792, 816, 861, 914; ζ = 1/2: 60, 62, 63, 70, 78, 95, 111, 113, 114, 116, 131, 139, 147 (×2), 152, 153, 163, 172, 186, 190, 191, 191, 206, 214, 215, 217, 222, 230, 235, 235, 248, 255, 257, 266, 273, 273, 281, 286, 287, 290, 304, 308, 324, 330, 350, 357, 364, 376, 399, 423, 425, 426, 452, 464, 465, 473, 497, 517, 531, 545, 552, 558, 598, 620, 665, 676, 752, 779, 798, 807, 862, 925."], "on_the_method": {"caveats": ["Stability: no mode is imaginary at the wavevectors that were calculated. Between them the interpolation dips to 44i cm⁻¹ in a few modes, which is probably its own error."]}}, "run_times": {"this_calculation": ["The learned potential PET-OMAD, relaxation, and finite-displacement phonons in a supercell (192 atoms, 144 displacements): 74 s on 4 vCPUs (AMD EPYC).", "phonopy, phonon spectrum and thermal properties from given force constants (24 atoms): 3 s on 4 vCPUs (Intel Xeon).", "phonopy, phonon dispersion from given force constants (24 atoms): 2 s on 4 vCPUs (Intel Xeon).", "Together these used 5.3 vCPU-minutes."]}}